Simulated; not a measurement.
{"formula": "MgGa2SnO6", "space_group": "R3", "property": "large polarons", "method": {"name": "r²SCAN, by Fröhlich's model and Feynman's solution of it, from the band masses, the Born charges and the vibrations at Γ", "program": "dft", "known_error": "In our tests on six simple semiconductors and halides, the electrons' coupling lay within 20% of the value that follows from measurements in five (listed by Devreese, arXiv:cond-mat/0004497) and was half of it in CuCl (whose measured phonon we took from memory), and holes, edges of d or f bands and compounds of Pb, Bi or Po weren't tested."}, "notes": ["Spin–orbit coupling is left out. Where an edge is made of the levels of Sn, other than s levels, it can change that carrier's mass severalfold, and the other values change with the mass.", "Masses are in electron masses, at the polar phonons' energy from each band edge, and α is the Fröhlich coupling. The model leaves out short-range forces, which can trap a carrier whatever its α.", "Here k is in the reciprocal vectors of the cell that is given.", "The remaining notes are on the crystal's structure and ground state.", "The gap in r²SCAN is typically 20 to 30% too narrow, by our tests."], "values": {"electron_frohlich_coupling": 1.26, "electron_polaron_binding_meV": 98, "electron_polaron_mass_m_e": 0.35, "hole_frohlich_coupling": null, "hole_polaron_binding_meV": null, "hole_polaron_mass_m_e": null, "mean_longitudinal_polar_phonon_meV": 77}, "structure": {"cell": {"a": 5.12, "c": 13.753}, "sites": [["Mg", "3a", 0, 0, 0], ["Ga", "3a", 0, 0, 0.2129], ["Ga", "3a", 0, 0, 0.7105], ["Sn", "3a", 0, 0, 0.5014], ["O", "9b", 0.0378, 0.3553, 0.7733], ["O", "9b", 0.0427, 0.6855, 0.2727]], "relaxed_in": "r²SCAN", "starting_structure": "a calculated one from the Alexandria database"}, "ground_state": {"method": "r²SCAN", "program": "dft", "energy_above_hull_meV_per_atom": 59, "magnetic_order": "none"}, "notes_on_the_results": {"notes": ["ε∞ is 3.85 and ε₀ is 12.6, and 1/ε∞ − 1/ε₀, as a mean over directions, is 0.179. The longitudinal polar modes that screen most lie between 49 and 88 meV.", "Electrons, at Γ: the conductivity mass is 0.28, and α uses ⟨√m⟩² = 0.27. Summed over the polar modes, α is 1.26, and with a mean phonon of 77 meV the length √(ħ/2mω) is 13.4 Å. The polaron is bound by 98.4 meV, and its mass is 0.35.", "Holes, at a point near k = (0.17, 0.17, 0): the conductivity mass is 2.9, and α uses ⟨√m⟩² = 2.9. Summed over the polar modes, α is 4.06, and with a mean phonon of 77 meV the length √(ħ/2mω) is 4.2 Å. The polaron is bound by 331 meV, and its mass is 10. With the band's anisotropy, the coupling adds to the polaron's mass, to first order, as α = 5.24 would in a round band. By direction and band, the masses run from about 1.0 to 9.5 or more, so one mass stands for them only roughly. So heavy a carrier, with so short a length, may really be a small polaron, which this model doesn't describe. The band is no ellipsoid, and by a rough estimate its warping could change the polaron's mass by over a fifth. Another valley at the zone-boundary point k = (0, 0.5, 1), 0.12 eV further from the gap, is left out. None of these numbers for the holes counts as a value, since in some directions their band turns back short of the energy at which its mass is fitted, so that the fitted masses jump from one direction to the next.", "Each band within 0.12 eV of an edge is calculated out to 0.4 Å⁻¹ from it, and interpolated smoothly between the calculated directions. The conductivity mass is from the carriers' mean squared speed in those bands, by Boltzmann's weights. Their kT is set to two fifths of the phonons' energy, so that a parabolic band's current would be carried at that energy.", "For the coupling and the range of masses, a band is taken as a parabola in each direction, which understates α and the polaron's mass where it flattens further out. Where it doesn't reach the phonons' energy, the parabola is fitted where it comes nearest to that, and is rough. In the coupling, a split-off band counts by its Boltzmann factor at 300 K, or is left out if it's over 0.04 eV away and flat in some direction. A polaron's mass is the conductivity mass times the factor that Feynman's whole solution gives for the ellipsoid that best fits its band."]}, "run_times": {"this_property": ["r²SCAN DFPT Γ-point phonons, permittivity and Born charges with their ground state (10 atoms, 98 k-points, further k-points of its own for the field's response): 18 s on 16 vCPUs (Intel Xeon).", "r²SCAN single point with band energies, 4 runs (10 atoms, 98 k-points): from 8 s (bands at 7 k-points) to 17 s (bands at 77 k-points) on 4 vCPUs (Intel Xeon), summing to 43 s.", "r²SCAN single point with band energies (10 atoms, 98 k-points, bands at 393 k-points): 22 s on 16 vCPUs (AMD EPYC).", "Together these used 14 vCPU-minutes."]}}